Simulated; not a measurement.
{"step": "CH3NH2* → CH3* + NH2*", "face": "Ni(111)", "about": "Part of a network of reactions for the thermal atomic layer deposition of Ni on itself. The slab was cut from the crystal at rev-vdW-DF2's lattice (a = 3.497 Å), and is 6.1 Å thick, with its lowest 50% of atoms held. It's a magnet in rev-vdW-DF2, with up to 0.7 μB on an atom, and the learned potentials that proposed its structures take no spin. In rev-vdW-DF2's tests of this slab with Cl, CO and an adatom, a finer k-mesh than the energies' moved an energy of adsorption by up to 0.01 eV (0.8%), a wider cell (where the site was the same) by 0.007 eV (0.4%), and more held layers by 0.01 eV (0.6%), where the percentages are of those energies' mean size. r²SCAN+rVV10 makes the clean slab a stronger magnet than rev-vdW-DF2 does (0.81 μB an atom against 0.65), and can stand apart on it: counted from CH₄ and H₂, it puts a C atom 0.48 eV higher, against at most 0.13 on the pure metals without spin.", "method": "Plane-wave PAW DFT in our DFT code. rev-vdW-DF2 made the structures and vibrations, from starts that learned potentials proposed, and r²SCAN+rVV10, optB88-vdW and RPBE are single points on those structures. optB88-vdW is close kin to rev-vdW-DF2, so their agreement shows little, and RPBE has no dispersion, so it binds large fragments too weakly. A star marks what is adsorbed. Each fragment is alone in its cell on a clean face, where a film that grows is crowded and rough. Energies are electronic, with no zero-point energy unless they say so. The slab is Ni64, with its lowest 32 atoms held, in a cell of 0.85 nm² by 22.5 Å, with a dipole correction. Its k-mesh is 2×2 shifted for structures and 3×3 shifted for energies, which are extrapolated from a Gaussian smearing of 0.2 eV. Each energy had a search for lower electronic states. rev-vdW-DF2's also tested for a magnet, and the other methods have spin only where it found one. Wavenumbers are with the slab held still, so by the reduced mass the stretch of a bond to one of its atoms is too low, by up to about half where that atom is much the lighter. Reactants and products are each at their lowest found, and apart, from runs that aren't among those timed here. Free molecules and solids were relaxed in rev-vdW-DF2 too, in cells and meshes of their own, and each method has one cutoff for them and the slab. Atoms count as bonded within 1.22 times the sum of their covalent radii plus 0.1 Å, and hollows of different stacking aren't told apart.", "search": "The learned potential PET-MAD began 18 scans and 40 guesses with the bonds half made, and refined the lowest, which it also tried at 24 other places. Another learned potential climbed from 32 copies of the lowest tops. DFT tried 2 of the lowest paths, and a lower one may exist. Moves between sites and conformers are taken to be faster than the step. One calculator jumped between all these structures, which is the likely cause of any warning on its trajectory's energy.", "known_errors": ["Against 15 barriers of small molecules on Ru, Rh, Ir and NiAl, derived from measurements (three are those of functionals that match molecular beams, one of them RPBE), the mean absolute error was 0.41 eV (46% of the mean size) in rev-vdW-DF2, 0.50 (55%) in r²SCAN+rVV10, 0.35 (39%) in optB88-vdW and 0.16 (18%) in RPBE. On average rev-vdW-DF2 put the 7 from the gas 0.56 eV (77%) too low, the 5 splittings on the surface 0.29 eV (31%) too low and the 3 recombinations 0.28 eV (22%) too high. In rev-vdW-DF2, 29 differences between them of over 0.2 eV (0.87 on average) were 58% off, and 86% had the right sign. So rev-vdW-DF2 missed our pass mark (0.2 eV and 25%, with differences under 50% off and 85% right in sign). RPBE met it. Trends between faces are barely tested. No measured case had a halogen, a precursor or a large ligand, or was on Mo or a silicide.", "A random 162 steps were searched again on PET-MAD alone, about three times as hard and from another seed. In rev-vdW-DF2 its top was over 0.1 eV lower (about 14% of a typical barrier) in 24, and that much higher in 11. Only 10 of the lower ones were converged saddles that lead to the products, and those were at most 0.5 eV lower.", "As a test of the program alone, VASP made r²SCAN+rVV10 single points on the same structures for 1099 steps of smaller fragments without spin. Its barriers differed from our DFT code's by a mean 0.004 eV (0.6% of their mean size), and by at most 0.03."], "outcome": "The top is a saddle that was converged on DFT's forces, with a negative curvature along its mode. DFT relaxations from its two sides gave the structures before and after it. Those could stop at 0.05 eV/Å, so either may be a shelf and no true minimum.", "top_above_the_reactants_eV": {"rev-vdW-DF2": 1.82, "r²SCAN+rVV10": 1.98, "optB88-vdW": 1.85, "RPBE": 2.02, "range": "0.20 eV, 10% of their mean size (0.16 eV without RPBE)"}, "top_above_the_free_molecule_eV": {"rev-vdW-DF2": 0.67, "r²SCAN+rVV10": 0.73, "optB88-vdW": 0.67, "RPBE": 1.56, "range": "0.89 eV, 98% of their mean size (0.06 eV without RPBE)", "signs": "agree"}, "reaction_energy_eV": {"rev-vdW-DF2": -0.03, "r²SCAN+rVV10": -0.22, "optB88-vdW": 0.07, "RPBE": 0.31, "range": "0.53 eV, 337% of their mean size (0.29 eV without RPBE)", "signs": "differ"}, "rates": {"about": "By transition-state theory, at kT/h over the highest in free energy of the top and the two sides, with no tunnelling, diffusion or count of equivalent paths. Where two fragments meet, a constant is per site, and is to be multiplied by both coverages. The adsorbate's atoms vibrate harmonically on a rigid slab, with imaginary modes and those under 50 cm⁻¹ raised to that, which understates the entropy of what is loosely bound.", "°C": [200, 300, 400], "forward": {"rev-vdW-DF2_zero_point_change_to_the_top_eV": -0.14, "rev-vdW-DF2_prefactor_over_the_top_at_300_°C_per_s": "6.0e+12", "log10_rate_constant_per_s": {"rev-vdW-DF2": [-5.1, -1.9, 0.3], "r²SCAN+rVV10": [-6.8, -3.3, -0.9], "optB88-vdW": [-5.5, -2.2, 0.1], "RPBE": [-7.3, -3.7, -1.2], "range": [2.2, 1.8, 1.5], "range_without_RPBE": [1.7, 1.4, 1.2]}}, "backward": {"rev-vdW-DF2_zero_point_change_to_the_top_eV": 0.05, "rev-vdW-DF2_prefactor_over_the_top_at_300_°C_per_s": "3.8e+13", "log10_rate_constant_per_s": {"rev-vdW-DF2": [-6.7, -3.1, -0.6], "r²SCAN+rVV10": [-10.4, -6.2, -3.3], "optB88-vdW": [-6.0, -2.6, -0.2], "RPBE": [-5.3, -1.9, 0.4], "range": [5.1, 4.3, 3.7], "range_without_RPBE": [4.4, 3.6, 3.1]}}, "from_the_gas": {"about": "Of an ideal gas that is trapped at every collision, and then either leaves or takes this step, on 15 sites a nm².", "collisions_per_site_and_s_at_10_Pa": [14000.0, 13000.0, 12000.0], "log10_chance_per_collision": {"rev-vdW-DF2": [-10.4, -9.1, -8.2], "r²SCAN+rVV10": [-11.1, -9.7, -8.7], "optB88-vdW": [-10.4, -9.1, -8.2], "RPBE": [-19.9, -16.9, -14.8], "range": [9.5, 7.8, 6.6], "range_without_RPBE": [0.7, 0.6, 0.5]}}}, "in_rev-vdW-DF2": {"apart": {"CH3NH2*": "N to 1 Ni", "CH3*": "C to 3 Ni", "NH2*": "N to 2 Ni"}, "along_the_path": {"before": {"eV_against_the_top_on_the_structures_mesh": -1.79, "parting_C1–N5_Å": 1.48, "bonded": "N to 1 Ni"}, "top": {"eV_against_the_top_on_the_structures_mesh": 0.0, "parting_C1–N5_Å": 1.92, "bonded": "C to 1 Ni; N to 2 Ni"}, "after": {"eV_against_the_top_on_the_structures_mesh": -1.38, "parting_C1–N5_Å": 2.9, "bonded": "C to 2 Ni; H to 1 Ni; N to 2 Ni"}}, "at_the_top": {"bonds_to_the_slab_Å": {"C1–Ni(s)": [2.18], "N5–Ni(s)": [1.94, 2.02]}, "own_bonds_Å": {"C1–H2": 1.11, "C1–H3": 1.09, "C1–H4": 1.09, "N5–H6": 1.02, "N5–H7": 1.03}, "bader_charge_e": -0.07, "bader_charges_e": {"C1": -0.05, "H2": 0.06, "H3": 0.04, "H4": 0.04, "N5": -0.94, "H6": 0.38, "H7": 0.38}, "work_function_eV": {"clean": 5.33, "with_it": 4.13}, "d_band_centre_of_the_bonded_atoms_when_clean_eV": -1.46, "moment_of_the_cell_μB": {"clean": 41.45, "with_it": 40.74}, "largest_move_of_a_slab_atom_Å": 0.36, "wavenumbers_cm-1": "548i 69 121 139 173 243 423 602 709 843 923 941 1161 1334 1365 1490 2732 3024 3112 3308 3400", "structure_Å": "C1 0.00 0.00 2.50; H2 0.50 -0.83 1.95; H3 0.74 0.55 3.09; H4 -0.85 -0.38 3.07; N5 -0.87 1.54 1.75; H6 -0.30 2.24 2.24; H7 -1.76 1.41 2.26; Ni(s) -0.21 0.35 0.36; Ni(s) -1.45 2.49 0.06"}}, "notes": ["No barrier was sought between the gas and its adsorbed state."], "run_times": ["a search for a fragment's poses with the learned potential PET-MAD (71 atoms): 163 s on 16 vCPUs (AMD EPYC).", "a search for a step's saddles with the learned potential PET-MAD (71 atoms): 1,358 s on 16 vCPUs (Intel Xeon).", "rev-vdW-DF2 search for a saddle and its ends in our DFT code, with the learned potential PET-MAD choosing the steps, 2 runs (71 atoms): 995 to 1,320 s each on 16 vCPUs (Intel Xeon).", "rev-vdW-DF2 relaxation of a slab in our DFT code (64 atoms): 78 s on 16 vCPUs (AMD EPYC).", "rev-vdW-DF2 single point on a slab in our DFT code, with a search for lower electronic states, 3 runs (64 to 71 atoms): 145 to 242 s each on 16 vCPUs (AMD EPYC, Intel Xeon).", "r²SCAN+rVV10 single point on a slab in our DFT code, with a search for lower electronic states, 2 runs (64 to 71 atoms): 550 to 705 s each on 16 vCPUs (Intel Xeon).", "optB88-vdW single point on a slab in our DFT code, with a search for lower electronic states, 2 runs (64 to 71 atoms): 158 to 181 s each on 16 vCPUs (AMD EPYC).", "RPBE single point on a slab in our DFT code, with a search for lower electronic states, 2 runs (64 to 71 atoms): 137 to 316 s each on 16 vCPUs (AMD EPYC, Intel Xeon).", "searches for saddles and their ends with a learned potential, and not DFT (71 atoms): 18 s on one shared H100.", "rev-vdW-DF2 force constants of an adsorbate by finite differences in our DFT code, 2 runs (71 atoms): 301 to 909 s each on 16 vCPUs (AMD EPYC, Intel Xeon)."]}